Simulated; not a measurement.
{"formula": "LaTe2S", "space_group": "Cmcm", "property": "band gap", "method": {"name": "HSE06, without phonons or spin–orbit coupling, but for the values that name the coupling", "program": "dft", "known_error": "In our tests HSE06 closed several narrow gaps, of up to 0.3 eV, and an optical one of 0.75 eV. A zero can also be false where the real crystal has a lower symmetry."}, "notes": ["The calculation keeps the crystal's symmetry, so it could miss a gap that needs orbitals or charges to order, or atoms to pair."], "values": {"band_gap_eV": 0.0, "band_gap_with_spin_orbit_eV": 0.0}, "structure": {"cell": {"a": 4.27, "b": 25.263, "c": 4.255}, "sites": [["La", "4c", 0, 0.1817, 0.25], ["Te", "4c", 0, 0.5746, 0.25], ["Te", "4c", 0, 0.9255, 0.25], ["S", "4c", 0, 0.2955, 0.25]], "relaxed_in": "r²SCAN+rVV10", "starting_structure": "a calculated one from the Open Quantum Materials Database"}, "ground_state": {"method": "r²SCAN+rVV10", "program": "dft", "energy_above_hull_meV_per_atom": 0, "band_gap_eV": 0.0, "band_gap_with_spin_orbit_eV": 0.0, "magnetic_order": "none"}, "notes_on_the_results": {"notes": ["When HSE06 is made self-consistent with spin–orbit coupling, there is still no gap."]}, "run_times": {"this_property": ["HSE06 single point with band energies (8 atoms, 100 k-points, bands at 11 k-points): 4.6 min on 16 vCPUs (AMD EPYC).", "r²SCAN+SOC single point with band energies (8 atoms, 120 k-points, with a search for the band edges over many further k-points): 16 s on 16 vCPUs (AMD EPYC).", "HSE06+SOC single point with band energies (8 atoms, 100 k-points, bands at 4 k-points): 14 min on 32 vCPUs (AMD EPYC).", "r²SCAN single point, 2 runs (8 atoms): 7 s (42 k-points) and 18 s (384 k-points) on 4 vCPUs (AMD EPYC).", "r²SCAN single point with band energies (8 atoms, 243 k-points, bands at 198 k-points): 9 s on 16 vCPUs (AMD EPYC).", "Together these used 8.9 vCPU-hours."]}}